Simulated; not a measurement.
{"material": "amorphous B₀.₉Be₀.₁O₁.₄₅ on GaN", "family": "amorphous insulators on GaN and silicon carbide", "design": {"channel": "GaN", "host": "B", "guest": "Be", "share": 0.1, "nitrogen": 0}, "what": "one periodic stack of amorphous B₀.₉Be₀.₁O₁.₄₅ and GaN(0001), with two interfaces", "formula": "Be6Ga120B52H18N120O93", "method": "Quenched from the melt with the learned potential PET-MAD, and partly relaxed in r²SCAN with the channel's inner planes held. The barriers use this stack's line-up, HSE06 edges for the channel, and dielectric-dependent PBE0 edges for the vibrating glass. The channel is two mirrored halves, whose backs are capped with hydrogen and face each other across a gap.", "check_against_measurements": {"summary": "Barriers for holes were compared with 18 photoemission values from three groups, mostly of simple oxides on GaN. A change of insulator within one group's values was 0.63 eV off, against 1.03 eV for predicting no change, but among the metal oxides alone it was hardly better than predicting no change. Barriers for electrons failed the same check (1.6 eV off, no better than no change), and oxynitrides, the interface's own dipole and the other properties are unchecked.", "properties": {"barrier for holes": {"bar": "missed, with an error in a change of 0.63 eV, where 0.5 was allowed and predicting no change gives 1.03", "least_change_taken_as_resolved": "0.65 eV"}}, "failed": {"barrier for electrons": "an error in a change of 1.63 eV, against a bar of 0.50 and 1.60 for predicting no change"}}, "known_limit": "Against 12 measured cases on GaN and SiC, ten of this method's conduction edges were within about 0.8 eV, as often high as low. MgO's was about 3 eV too low, and that of an oxide of Al and Ti 1.5 eV too high. So a change in the barrier for electrons between insulators was no better than predicting none.", "caveats": ["By our own rule, a cell is partly crystallised if its cations' strongest Bragg peak is over half a perfect crystal's. Glassy ones have 0.15 to 0.4 of it, and some lie between.", "The hybrid's gaps of these glasses can miss those of real films by about 2 eV either way. Silica's is 9.9 eV against a measured 8.9 (Afanas'ev and Stesmans, 2000), and MgO's barriers on GaN are 2.3 eV for holes and 0.1 for electrons, against a measured 1.2 and 2.8 (Supardan and colleagues, 2019)."], "quench_ps": 13.8, "partly_crystallised": false, "strongest_bragg_peak_of_the_cations": 0.135, "barriers_ev": {"electrons": 5.205, "holes": 1.658}, "r2scan_gap_at_one_k_point_ev": 1.229, "largest_force_left_ev_angstrom": 0.111, "structure_from_learned_potential": {"lattice_angstrom": [[9.567, 5.524, 0.0], [-9.567, 5.524, 0.0], [0.0, 0.0, 49.181]], "sites_fractional": [["Ga", 0.0074, 0.5035, 0.5726], ["Ga", 0.1691, 0.8431, 0.5691], ["Ga", 0.0064, 0.015, 0.5695], ["Ga", 0.1579, 0.3197, 0.5692], ["Ga", 0.3299, 0.6645, 0.5684], ["Ga", 0.3405, 0.1672, 0.5685], ["Ga", 0.4957, 0.4982, 0.5702], ["Ga", 0.661, 0.83, 0.5687], ["Ga", 0.4998, 0.0008, 0.5686], ["Ga", 0.6617, 0.3318, 0.5724], ["Ga", 0.8308, 0.6776, 0.572], ["Ga", 0.8315, 0.1733, 0.5717], ["N", 0.1667, 0.6738, 0.5572], ["N", 0.3368, 0.002, 0.5554], ["N", 0.1761, 0.1666, 0.5549], ["N", 0.3251, 0.4929, 0.5579], ["N", 0.4975, 0.8314, 0.5566], ["N", 0.5012, 0.3368, 0.5568], ["N", 0.6618, 0.6641, 0.5568], ["N", 0.8312, 0.0026, 0.5593], ["N", 0.6659, 0.169, 0.5572], ["N", 0.8349, 0.5051, 0.5619], ["N", 0.9976, 0.8404, 0.5579], ["N", 0.0003, 0.3353, 0.5574], ["Ga", 0.1662, 0.6675, 0.5176], ["Ga", 0.3337, 0.0002, 0.5167], ["Ga", 0.1682, 0.1666, 0.5162], ["Ga", 0.3324, 0.4984, 0.5177], ["Ga", 0.4996, 0.8332, 0.517], ["Ga", 0.5004, 0.3338, 0.5175], ["Ga", 0.6662, 0.6657, 0.5174], ["Ga", 0.8332, 0.001, 0.5181], ["Ga", 0.6668, 0.1675, 0.5178], ["Ga", 0.8336, 0.5006, 0.5194], ["Ga", 0.9994, 0.834, 0.5179], ["Ga", 1.0, 0.334, 0.5178], ["N", 0.0, 0.5, 0.5047], ["N", 0.1667, 0.8333, 0.5047], ["N", 0.0, 0.0, 0.5047], ["N", 0.1667, 0.3333, 0.5047], ["N", 0.3333, 0.6667, 0.5047], ["N", 0.3333, 0.1667, 0.5047], ["N", 0.5, 0.5, 0.5047], ["N", 0.6667, 0.8333, 0.5047], ["N", 0.5, 0.0, 0.5047], ["N", 0.6667, 0.3333, 0.5047], ["N", 0.8333, 0.6667, 0.5047], ["N", 0.8333, 0.1667, 0.5047], ["Ga", 0.0, 0.5, 0.4649], ["Ga", 0.1667, 0.8333, 0.4649], ["Ga", 0.0, 0.0, 0.4649], ["Ga", 0.1667, 0.3333, 0.4649], ["Ga", 0.3333, 0.6667, 0.4649], ["Ga", 0.3333, 0.1667, 0.4649], ["Ga", 0.5, 0.5, 0.4649], ["Ga", 0.6667, 0.8333, 0.4649], ["Ga", 0.5, 0.0, 0.4649], ["Ga", 0.6667, 0.3333, 0.4649], ["Ga", 0.8333, 0.6667, 0.4649], ["Ga", 0.8333, 0.1667, 0.4649], ["N", 0.1667, 0.6667, 0.4519], ["N", 0.3333, 1.0, 0.4519], ["N", 0.1667, 0.1667, 0.4519], ["N", 0.3333, 0.5, 0.4519], ["N", 0.5, 0.8333, 0.4519], ["N", 0.5, 0.3333, 0.4519], ["N", 0.6667, 0.6667, 0.4519], ["N", 0.8333, 1.0, 0.4519], ["N", 0.6667, 0.1667, 0.4519], ["N", 0.8333, 0.5, 0.4519], ["N", 0.0, 0.8333, 0.4519], ["N", 1.0, 0.3333, 0.4519], ["Ga", 0.1667, 0.6667, 0.4121], ["Ga", 0.3333, 1.0, 0.4121], ["Ga", 0.1667, 0.1667, 0.4121], ["Ga", 0.3333, 0.5, 0.4121], ["Ga", 0.5, 0.8333, 0.4121], ["Ga", 0.5, 0.3333, 0.4121], ["Ga", 0.6667, 0.6667, 0.4121], ["Ga", 0.8333, 1.0, 0.4121], ["Ga", 0.6667, 0.1667, 0.4121], ["Ga", 0.8333, 0.5, 0.4121], ["Ga", 0.0, 0.8333, 0.4121], ["Ga", 1.0, 0.3333, 0.4121], ["N", 0.0, 0.5, 0.3991], ["N", 0.1667, 0.8333, 0.3991], ["N", 0.0, 0.0, 0.3991], ["N", 0.1667, 0.3333, 0.3991], ["N", 0.3333, 0.6667, 0.3991], ["N", 0.3333, 0.1667, 0.3991], ["N", 0.5, 0.5, 0.3991], ["N", 0.6667, 0.8333, 0.3991], ["N", 0.5, 0.0, 0.3991], ["N", 0.6667, 0.3333, 0.3991], ["N", 0.8333, 0.6667, 0.3991], ["N", 0.8333, 0.1667, 0.3991], ["Ga", 0.0, 0.5, 0.3593], ["Ga", 0.1667, 0.8333, 0.3593], ["Ga", 0.0, 0.0, 0.3593], ["Ga", 0.1667, 0.3333, 0.3593], ["Ga", 0.3333, 0.6667, 0.3593], ["Ga", 0.3333, 0.1667, 0.3593], ["Ga", 0.5, 0.5, 0.3593], ["Ga", 0.6667, 0.8333, 0.3593], ["Ga", 0.5, 0.0, 0.3593], ["Ga", 0.6667, 0.3333, 0.3593], ["Ga", 0.8333, 0.6667, 0.3593], ["Ga", 0.8333, 0.1667, 0.3593], ["N", 0.1667, 0.6667, 0.3462], ["N", 0.3333, 1.0, 0.3462], ["N", 0.1667, 0.1667, 0.3462], ["N", 0.3333, 0.5, 0.3462], ["N", 0.5, 0.8333, 0.3462], ["N", 0.5, 0.3333, 0.3462], ["N", 0.6667, 0.6667, 0.3462], ["N", 0.8333, 1.0, 0.3462], ["N", 0.6667, 0.1667, 0.3462], ["N", 0.8333, 0.5, 0.3462], ["N", 0.0, 0.8333, 0.3462], ["N", 1.0, 0.3333, 0.3462], ["H", 0.3333, 1.0, 0.3255], ["H", 0.1667, 0.1667, 0.3255], ["H", 0.3333, 0.5, 0.3255], ["H", 0.5, 0.8333, 0.3255], ["H", 0.6667, 0.6667, 0.3255], ["H", 0.6667, 0.1667, 0.3255], ["H", 0.8333, 0.5, 0.3255], ["H", 0.0, 0.8333, 0.3255], ["H", 1.0, 0.3333, 0.3255], ["Ga", 0.995, 0.4977, 0.0019], ["Ga", 0.1656, 0.8373, 0.9986], ["Ga", 0.9911, 0.9901, 0.0021], ["Ga", 0.163, 0.3327, 0.0024], ["Ga", 0.3317, 0.6659, 0.0013], ["Ga", 0.3316, 0.1685, 0.9982], ["Ga", 0.4942, 0.4967, 0.0009], ["Ga", 0.6656, 0.8369, 0.9988], ["Ga", 0.5048, 0.0018, 0.0032], ["Ga", 0.6638, 0.3254, 0.0003], ["Ga", 0.8361, 0.6579, 0.9979], ["Ga", 0.8407, 0.1648, 0.0014], ["N", 0.1644, 0.6687, 0.0119], ["N", 0.3361, 0.0043, 0.0121], ["N", 0.1623, 0.163, 0.0122], ["N", 0.3313, 0.4984, 0.0149], ["N", 0.4967, 0.8311, 0.0138], ["N", 0.4993, 0.3329, 0.0126], ["N", 0.6671, 0.6659, 0.0094], ["N", 0.8271, 0.9961, 0.0151], ["N", 0.6737, 0.1661, 0.0141], ["N", 0.8263, 0.492, 0.0141], ["N", 0.9959, 0.8261, 0.0133], ["N", 1.0, 0.3345, 0.0147], ["Ga", 0.1665, 0.6676, 0.0525], ["Ga", 0.3331, 0.0007, 0.0524], ["Ga", 0.1665, 0.1661, 0.0526], ["Ga", 0.3334, 0.4999, 0.0538], ["Ga", 0.5002, 0.8329, 0.0532], ["Ga", 0.5, 0.3331, 0.0525], ["Ga", 0.6678, 0.6672, 0.0515], ["Ga", 0.832, 0.9996, 0.0537], ["Ga", 0.6686, 0.1675, 0.0534], ["Ga", 0.8319, 0.4991, 0.0531], ["Ga", 0.9992, 0.8316, 0.0527], ["Ga", 0.9997, 0.3334, 0.0537], ["N", 0.0, 0.5, 0.0658], ["N", 0.1667, 0.8333, 0.0658], ["N", 0.0, 0.0, 0.0658], ["N", 0.1667, 0.3333, 0.0658], ["N", 0.3333, 0.6667, 0.0658], ["N", 0.3333, 0.1667, 0.0658], ["N", 0.5, 0.5, 0.0658], ["N", 0.6667, 0.8333, 0.0658], ["N", 0.5, 0.0, 0.0658], ["N", 0.6667, 0.3333, 0.0658], ["N", 0.8333, 0.6667, 0.0658], ["N", 0.8333, 0.1667, 0.0658], ["Ga", 0.0, 0.5, 0.1056], ["Ga", 0.1667, 0.8333, 0.1056], ["Ga", 0.0, 0.0, 0.1056], ["Ga", 0.1667, 0.3333, 0.1056], ["Ga", 0.3333, 0.6667, 0.1056], ["Ga", 0.3333, 0.1667, 0.1056], ["Ga", 0.5, 0.5, 0.1056], ["Ga", 0.6667, 0.8333, 0.1056], ["Ga", 0.5, 0.0, 0.1056], ["Ga", 0.6667, 0.3333, 0.1056], ["Ga", 0.8333, 0.6667, 0.1056], ["Ga", 0.8333, 0.1667, 0.1056], ["N", 0.1667, 0.6667, 0.1186], ["N", 0.3333, 1.0, 0.1186], ["N", 0.1667, 0.1667, 0.1186], ["N", 0.3333, 0.5, 0.1186], ["N", 0.5, 0.8333, 0.1186], ["N", 0.5, 0.3333, 0.1186], ["N", 0.6667, 0.6667, 0.1186], ["N", 0.8333, 1.0, 0.1186], ["N", 0.6667, 0.1667, 0.1186], ["N", 0.8333, 0.5, 0.1186], ["N", 0.0, 0.8333, 0.1186], ["N", 1.0, 0.3333, 0.1186], ["Ga", 0.1667, 0.6667, 0.1584], ["Ga", 0.3333, 1.0, 0.1584], ["Ga", 0.1667, 0.1667, 0.1584], ["Ga", 0.3333, 0.5, 0.1584], ["Ga", 0.5, 0.8333, 0.1584], ["Ga", 0.5, 0.3333, 0.1584], ["Ga", 0.6667, 0.6667, 0.1584], ["Ga", 0.8333, 1.0, 0.1584], ["Ga", 0.6667, 0.1667, 0.1584], ["Ga", 0.8333, 0.5, 0.1584], ["Ga", 0.0, 0.8333, 0.1584], ["Ga", 1.0, 0.3333, 0.1584], ["N", 0.0, 0.5, 0.1714], ["N", 0.1667, 0.8333, 0.1714], ["N", 0.0, 0.0, 0.1714], ["N", 0.1667, 0.3333, 0.1714], ["N", 0.3333, 0.6667, 0.1714], ["N", 0.3333, 0.1667, 0.1714], ["N", 0.5, 0.5, 0.1714], ["N", 0.6667, 0.8333, 0.1714], ["N", 0.5, 0.0, 0.1714], ["N", 0.6667, 0.3333, 0.1714], ["N", 0.8333, 0.6667, 0.1714], ["N", 0.8333, 0.1667, 0.1714], ["Ga", 0.0, 0.5, 0.2112], ["Ga", 0.1667, 0.8333, 0.2112], ["Ga", 0.0, 0.0, 0.2112], ["Ga", 0.1667, 0.3333, 0.2112], ["Ga", 0.3333, 0.6667, 0.2112], ["Ga", 0.3333, 0.1667, 0.2112], ["Ga", 0.5, 0.5, 0.2112], ["Ga", 0.6667, 0.8333, 0.2112], ["Ga", 0.5, 0.0, 0.2112], ["Ga", 0.6667, 0.3333, 0.2112], ["Ga", 0.8333, 0.6667, 0.2112], ["Ga", 0.8333, 0.1667, 0.2112], ["N", 0.1667, 0.6667, 0.2242], ["N", 0.3333, 1.0, 0.2242], ["N", 0.1667, 0.1667, 0.2242], ["N", 0.3333, 0.5, 0.2242], ["N", 0.5, 0.8333, 0.2242], ["N", 0.5, 0.3333, 0.2242], ["N", 0.6667, 0.6667, 0.2242], ["N", 0.8333, 1.0, 0.2242], ["N", 0.6667, 0.1667, 0.2242], ["N", 0.8333, 0.5, 0.2242], ["N", 0.0, 0.8333, 0.2242], ["N", 1.0, 0.3333, 0.2242], ["H", 0.3333, 1.0, 0.245], ["H", 0.1667, 0.1667, 0.245], ["H", 0.3333, 0.5, 0.245], ["H", 0.5, 0.8333, 0.245], ["H", 0.6667, 0.6667, 0.245], ["H", 0.6667, 0.1667, 0.245], ["H", 0.8333, 0.5, 0.245], ["H", 0.0, 0.8333, 0.245], ["H", 1.0, 0.3333, 0.245], ["O", 0.2359, 0.3221, 0.6821], ["O", 0.3231, 0.0284, 0.855], ["O", 0.5761, 0.9935, 0.758], ["O", 0.846, 0.2365, 0.6063], ["B", 0.465, 0.4977, 0.6336], ["B", 0.5788, 0.1537, 0.9507], ["B", 0.5382, 0.9692, 0.6266], ["O", 0.9787, 0.0521, 0.7612], ["O", 0.8672, 0.2995, 0.7006], ["O", 0.4097, 0.455, 0.9632], ["B", 0.318, 0.8021, 0.651], ["B", 0.7197, 0.4419, 0.6987], ["O", 0.6266, 0.2244, 0.837], ["B", 0.9578, 0.0889, 0.9546], ["O", 0.336, 0.1261, 0.7811], ["O", 0.6219, 0.3939, 0.8085], ["Be", 0.6231, 0.7166, 0.6664], ["O", 0.2195, 0.317, 0.8829], ["B", 0.8772, 0.0735, 0.7507], ["B", 0.5805, 0.9257, 0.9501], ["O", 0.6679, 0.0972, 0.6858], ["O", 0.1261, 0.674, 0.805], ["B", 0.8682, 0.9558, 0.6555], ["Be", 0.5271, 0.2286, 0.6765], ["B", 0.5069, 0.0039, 0.9116], ["O", 0.1666, 0.8931, 0.6045], ["O", 0.198, 0.812, 0.8781], ["B", 0.8632, 0.0305, 0.8851], ["O", 0.0591, 0.4887, 0.7208], ["O", 0.9734, 0.9269, 0.7217], ["O", 0.5267, 0.7673, 0.7469], ["O", 0.8354, 0.0365, 0.7241], ["O", 0.9639, 0.461, 0.9648], ["O", 0.1674, 0.8983, 0.9643], ["O", 0.0846, 0.4096, 0.6777], ["B", 0.1386, 0.3358, 0.6671], ["O", 0.4588, 0.8434, 0.643], ["O", 0.9265, 0.9687, 0.9675], ["O", 0.9007, 0.9902, 0.6813], ["O", 0.5453, 0.9149, 0.9236], ["O", 0.82, 0.1291, 0.7674], ["Be", 0.3446, 0.1199, 0.7026], ["B", 0.0254, 0.9757, 0.7472], ["B", 0.7012, 0.1802, 0.8221], ["B", 0.3068, 0.5002, 0.9618], ["O", 0.7591, 0.4481, 0.7252], ["O", 0.086, 0.9331, 0.9215], ["B", 0.0807, 0.0945, 0.8218], ["O", 0.8421, 0.0195, 0.8583], ["B", 0.5371, 0.8915, 0.7387], ["B", 0.3677, 0.1661, 0.8593], ["O", 0.3325, 0.6514, 0.6067], ["O", 0.435, 0.9665, 0.8884], ["B", 0.8997, 0.2624, 0.9016], ["O", 0.1783, 0.3803, 0.7391], ["O", 0.4851, 0.1673, 0.6474], ["O", 0.1551, 0.7646, 0.926], ["B", 0.7643, 0.2411, 0.6798], ["B", 0.193, 0.0349, 0.7822], ["B", 0.0496, 0.5787, 0.8204], ["O", 0.753, 0.522, 0.7703], ["B", 0.3039, 0.3899, 0.7449], ["B", 0.7378, 0.7859, 0.6188], ["O", 0.629, 0.7969, 0.607], ["O", 0.4838, 0.4943, 0.607], ["O", 0.8192, 0.2656, 0.6527], ["O", 0.7562, 0.8217, 0.6476], ["B", 0.0376, 0.1687, 0.6256], ["O", 0.545, 0.131, 0.924], ["Be", 0.4754, 0.7232, 0.6247], ["B", 0.9057, 0.1342, 0.8395], ["B", 0.3097, 0.2858, 0.8963], ["O", 0.2888, 0.6279, 0.7372], ["O", 0.6482, 0.7248, 0.6962], ["O", 0.63, 0.2743, 0.964], ["O", 0.1238, 0.0252, 0.8054], ["O", 0.1965, 0.0164, 0.6448], ["B", 0.3922, 0.2413, 0.765], ["O", 0.2132, 0.6724, 0.6443], ["O", 0.733, 0.6466, 0.733], ["O", 0.3578, 0.2056, 0.8857], ["O", 0.9886, 0.3544, 0.921], ["O", 0.4982, 0.6259, 0.6463], ["O", 0.1702, 0.3897, 0.9644], ["O", 0.4157, 0.3811, 0.649], ["B", 0.9011, 0.529, 0.95], ["B", 0.3548, 0.3258, 0.6735], ["B", 0.6839, 0.0797, 0.774], ["O", 0.037, 0.1203, 0.9316], ["B", 0.4148, 0.6391, 0.7435], ["O", 0.3452, 0.634, 0.9647], ["O", 0.8197, 0.7466, 0.6068], ["B", 0.6934, 0.6422, 0.7063], ["O", 0.9637, 0.1012, 0.8172], ["B", 0.236, 0.0104, 0.6189], ["O", 0.841, 0.1232, 0.9009], ["O", 0.1614, 0.1616, 0.8451], ["B", 0.2019, 0.615, 0.619], ["O", 0.1283, 0.9607, 0.759], ["O", 0.5056, 0.9123, 0.7133], ["O", 0.6976, 0.5456, 0.6886], ["O", 0.6887, 0.3319, 0.6819], ["O", 0.347, 0.1396, 0.6075], ["B", 0.1436, 0.7199, 0.8993], ["O", 0.0705, 0.1737, 0.5984], ["O", 0.3026, 0.2673, 0.7497], ["O", 0.8815, 0.5036, 0.9229], ["O", 0.4671, 0.975, 0.6051], ["O", 0.8795, 0.3518, 0.8845], ["B", 0.8981, 0.9784, 0.7091], ["O", 0.5316, 0.3298, 0.7634], ["B", 0.3649, 0.3226, 0.9482], ["O", 0.6375, 0.8617, 0.9629], ["O", 0.972, 0.4787, 0.8367], ["O", 0.9152, 0.9539, 0.8973], ["O", 0.2085, 0.0073, 0.6923], ["B", 0.3161, 0.936, 0.8741], ["O", 0.5562, 0.0275, 0.9651], ["B", 0.5509, 0.0405, 0.7008], ["O", 0.8215, 0.2013, 0.8347], ["O", 0.6015, 0.2953, 0.6075], ["O", 0.3501, 0.3422, 0.9218], ["B", 0.751, 0.5407, 0.7427], ["O", 0.4785, 0.1104, 0.7024], ["O", 0.6505, 0.12, 0.7978], ["B", 0.777, 0.1874, 0.6303], ["O", 0.4162, 0.2735, 0.6898], ["O", 0.0792, 0.535, 0.6072], ["B", 0.5595, 0.2919, 0.8276], ["B", 0.0003, 0.3968, 0.6995], ["O", 0.0255, 0.2662, 0.8549], ["O", 0.934, 0.0383, 0.6338], ["O", 0.0801, 0.5812, 0.8939], ["B", 0.1744, 0.5007, 0.7326], ["O", 0.423, 0.5187, 0.7472], ["O", 0.9187, 0.185, 0.9649], ["B", 0.1352, 0.8663, 0.9378], ["B", 0.6359, 0.4133, 0.7812], ["B", 0.4884, 0.2082, 0.6221], ["O", 0.1084, 0.2834, 0.641], ["Be", 0.0113, 0.3503, 0.9524], ["B", 0.2288, 0.9677, 0.6681], ["O", 0.4416, 0.2697, 0.8407], ["O", 0.3389, 0.208, 0.9616], ["Be", 0.928, 0.3479, 0.8528], ["O", 0.6731, 0.0463, 0.6324], ["B", 0.9623, 0.4706, 0.9055], ["B", 0.1393, 0.252, 0.8606], ["O", 0.2949, 0.889, 0.6656], ["O", 0.8659, 0.6154, 0.9631], ["B", 0.0131, 0.9994, 0.9176]]}, "structure_after_r2scan": {"lattice_angstrom": [[9.567, 5.524, 0.0], [-9.567, 5.524, 0.0], [0.0, 0.0, 49.181]], "sites_fractional": [["Ga", 0.0071, 0.5019, 0.5728], ["Ga", 0.1686, 0.8422, 0.5694], ["Ga", 0.0056, 0.0124, 0.5701], ["Ga", 0.1572, 0.3167, 0.5697], ["Ga", 0.3289, 0.6626, 0.5684], ["Ga", 0.3408, 0.1663, 0.569], ["Ga", 0.493, 0.4952, 0.5707], ["Ga", 0.661, 0.8282, 0.5689], ["Ga", 0.5008, 0.9995, 0.5693], ["Ga", 0.6618, 0.3306, 0.5721], ["Ga", 0.8297, 0.675, 0.5724], ["Ga", 0.8299, 0.1699, 0.5719], ["N", 0.1663, 0.6728, 0.5573], ["N", 0.3379, 0.0011, 0.5558], ["N", 0.1761, 0.1649, 0.555], ["N", 0.3239, 0.4914, 0.5577], ["N", 0.4973, 0.8301, 0.5567], ["N", 0.5005, 0.3355, 0.5567], ["N", 0.6601, 0.6613, 0.5571], ["N", 0.8304, 0.0002, 0.5589], ["N", 0.6659, 0.168, 0.5571], ["N", 0.8352, 0.504, 0.5616], ["N", 0.9967, 0.8383, 0.5581], ["N", 0.9995, 0.3328, 0.5577], ["Ga", 0.1662, 0.6675, 0.5178], ["Ga", 0.3341, 0.0003, 0.517], ["Ga", 0.1685, 0.1667, 0.5165], ["Ga", 0.3321, 0.498, 0.5179], ["Ga", 0.4997, 0.8334, 0.5173], ["Ga", 0.5001, 0.3336, 0.5177], ["Ga", 0.6658, 0.6652, 0.5177], ["Ga", 0.833, 0.0007, 0.5183], ["Ga", 0.6667, 0.1673, 0.5179], ["Ga", 0.8336, 0.5006, 0.5196], ["Ga", 0.9991, 0.834, 0.5182], ["Ga", 0.9999, 0.3337, 0.5181], ["N", 0.0, 0.5, 0.5047], ["N", 0.1667, 0.8333, 0.5047], ["N", 0.0, 0.0, 0.5047], ["N", 0.1667, 0.3333, 0.5047], ["N", 0.3333, 0.6667, 0.5047], ["N", 0.3333, 0.1667, 0.5047], ["N", 0.5, 0.5, 0.5047], ["N", 0.6667, 0.8333, 0.5047], ["N", 0.5, 0.0, 0.5047], ["N", 0.6667, 0.3333, 0.5047], ["N", 0.8333, 0.6667, 0.5047], ["N", 0.8333, 0.1667, 0.5047], ["Ga", 0.0, 0.5, 0.4649], ["Ga", 0.1667, 0.8333, 0.4649], ["Ga", 0.0, 0.0, 0.4649], ["Ga", 0.1667, 0.3333, 0.4649], ["Ga", 0.3333, 0.6667, 0.4649], ["Ga", 0.3333, 0.1667, 0.4649], ["Ga", 0.5, 0.5, 0.4649], ["Ga", 0.6667, 0.8333, 0.4649], ["Ga", 0.5, 0.0, 0.4649], ["Ga", 0.6667, 0.3333, 0.4649], ["Ga", 0.8333, 0.6667, 0.4649], ["Ga", 0.8333, 0.1667, 0.4649], ["N", 0.1667, 0.6667, 0.4519], ["N", 0.3333, 1.0, 0.4519], ["N", 0.1667, 0.1667, 0.4519], ["N", 0.3333, 0.5, 0.4519], ["N", 0.5, 0.8333, 0.4519], ["N", 0.5, 0.3333, 0.4519], ["N", 0.6667, 0.6667, 0.4519], ["N", 0.8333, 1.0, 0.4519], ["N", 0.6667, 0.1667, 0.4519], ["N", 0.8333, 0.5, 0.4519], ["N", 0.0, 0.8333, 0.4519], ["N", 1.0, 0.3333, 0.4519], ["Ga", 0.1667, 0.6667, 0.4121], ["Ga", 0.3333, 1.0, 0.4121], ["Ga", 0.1667, 0.1667, 0.4121], ["Ga", 0.3333, 0.5, 0.4121], ["Ga", 0.5, 0.8333, 0.4121], ["Ga", 0.5, 0.3333, 0.4121], ["Ga", 0.6667, 0.6667, 0.4121], ["Ga", 0.8333, 1.0, 0.4121], ["Ga", 0.6667, 0.1667, 0.4121], ["Ga", 0.8333, 0.5, 0.4121], ["Ga", 0.0, 0.8333, 0.4121], ["Ga", 1.0, 0.3333, 0.4121], ["N", 0.0, 0.5, 0.3991], ["N", 0.1667, 0.8333, 0.3991], ["N", 0.0, 0.0, 0.3991], ["N", 0.1667, 0.3333, 0.3991], ["N", 0.3333, 0.6667, 0.3991], ["N", 0.3333, 0.1667, 0.3991], ["N", 0.5, 0.5, 0.3991], ["N", 0.6667, 0.8333, 0.3991], ["N", 0.5, 0.0, 0.3991], ["N", 0.6667, 0.3333, 0.3991], ["N", 0.8333, 0.6667, 0.3991], ["N", 0.8333, 0.1667, 0.3991], ["Ga", 0.0, 0.5, 0.3593], ["Ga", 0.1667, 0.8333, 0.3593], ["Ga", 0.0, 0.0, 0.3593], ["Ga", 0.1667, 0.3333, 0.3593], ["Ga", 0.3333, 0.6667, 0.3593], ["Ga", 0.3333, 0.1667, 0.3593], ["Ga", 0.5, 0.5, 0.3593], ["Ga", 0.6667, 0.8333, 0.3593], ["Ga", 0.5, 0.0, 0.3593], ["Ga", 0.6667, 0.3333, 0.3593], ["Ga", 0.8333, 0.6667, 0.3593], ["Ga", 0.8333, 0.1667, 0.3593], ["N", 0.1667, 0.6667, 0.3462], ["N", 0.3333, 1.0, 0.3462], ["N", 0.1667, 0.1667, 0.3462], ["N", 0.3333, 0.5, 0.3462], ["N", 0.5, 0.8333, 0.3462], ["N", 0.5, 0.3333, 0.3462], ["N", 0.6667, 0.6667, 0.3462], ["N", 0.8333, 1.0, 0.3462], ["N", 0.6667, 0.1667, 0.3462], ["N", 0.8333, 0.5, 0.3462], ["N", 0.0, 0.8333, 0.3462], ["N", 1.0, 0.3333, 0.3462], ["H", 0.3333, 1.0, 0.3255], ["H", 0.1667, 0.1667, 0.3255], ["H", 0.3333, 0.5, 0.3255], ["H", 0.5, 0.8333, 0.3255], ["H", 0.6667, 0.6667, 0.3255], ["H", 0.6667, 0.1667, 0.3255], ["H", 0.8333, 0.5, 0.3255], ["H", 0.0, 0.8333, 0.3255], ["H", 1.0, 0.3333, 0.3255], ["Ga", 0.9976, 0.4999, 0.0016], ["Ga", 0.1676, 0.8408, 0.9979], ["Ga", 0.9943, 0.9921, 0.0011], ["Ga", 0.1664, 0.3351, 0.0022], ["Ga", 0.3343, 0.668, 0.001], ["Ga", 0.3337, 0.1694, 0.9978], ["Ga", 0.4971, 0.4978, 0.001], ["Ga", 0.6683, 0.8377, 0.9992], ["Ga", 0.508, 0.003, 0.0023], ["Ga", 0.6661, 0.3265, 0.0001], ["Ga", 0.8398, 0.6598, 0.9975], ["Ga", 0.844, 0.1671, 0.0007], ["N", 0.167, 0.6717, 0.0116], ["N", 0.3395, 0.0058, 0.0118], ["N", 0.1652, 0.1649, 0.012], ["N", 0.3344, 0.5007, 0.0149], ["N", 0.499, 0.8327, 0.0137], ["N", 0.5017, 0.3338, 0.0127], ["N", 0.6701, 0.6668, 0.0097], ["N", 0.8307, 0.9986, 0.0148], ["N", 0.6761, 0.1669, 0.0139], ["N", 0.8286, 0.4934, 0.0138], ["N", 0.9979, 0.8284, 0.0131], ["N", 0.0028, 0.3366, 0.0145], ["Ga", 0.1669, 0.6682, 0.0522], ["Ga", 0.3337, 0.001, 0.0521], ["Ga", 0.1667, 0.1662, 0.0524], ["Ga", 0.3335, 0.5002, 0.0537], ["Ga", 0.5001, 0.8332, 0.0531], ["Ga", 0.5002, 0.3331, 0.0525], ["Ga", 0.6682, 0.6672, 0.0515], ["Ga", 0.8325, 0.0, 0.0534], ["Ga", 0.6689, 0.1674, 0.0532], ["Ga", 0.832, 0.4992, 0.0529], ["Ga", 0.9993, 0.832, 0.0525], ["Ga", 0.9999, 0.3335, 0.0536], ["N", 0.0, 0.5, 0.0658], ["N", 0.1667, 0.8333, 0.0658], ["N", 0.0, 0.0, 0.0658], ["N", 0.1667, 0.3333, 0.0658], ["N", 0.3333, 0.6667, 0.0658], ["N", 0.3333, 0.1667, 0.0658], ["N", 0.5, 0.5, 0.0658], ["N", 0.6667, 0.8333, 0.0658], ["N", 0.5, 0.0, 0.0658], ["N", 0.6667, 0.3333, 0.0658], ["N", 0.8333, 0.6667, 0.0658], ["N", 0.8333, 0.1667, 0.0658], ["Ga", 0.0, 0.5, 0.1056], ["Ga", 0.1667, 0.8333, 0.1056], ["Ga", 0.0, 0.0, 0.1056], ["Ga", 0.1667, 0.3333, 0.1056], ["Ga", 0.3333, 0.6667, 0.1056], ["Ga", 0.3333, 0.1667, 0.1056], ["Ga", 0.5, 0.5, 0.1056], ["Ga", 0.6667, 0.8333, 0.1056], ["Ga", 0.5, 0.0, 0.1056], ["Ga", 0.6667, 0.3333, 0.1056], ["Ga", 0.8333, 0.6667, 0.1056], ["Ga", 0.8333, 0.1667, 0.1056], ["N", 0.1667, 0.6667, 0.1186], ["N", 0.3333, 1.0, 0.1186], ["N", 0.1667, 0.1667, 0.1186], ["N", 0.3333, 0.5, 0.1186], ["N", 0.5, 0.8333, 0.1186], ["N", 0.5, 0.3333, 0.1186], ["N", 0.6667, 0.6667, 0.1186], ["N", 0.8333, 1.0, 0.1186], ["N", 0.6667, 0.1667, 0.1186], ["N", 0.8333, 0.5, 0.1186], ["N", 0.0, 0.8333, 0.1186], ["N", 1.0, 0.3333, 0.1186], ["Ga", 0.1667, 0.6667, 0.1584], ["Ga", 0.3333, 1.0, 0.1584], ["Ga", 0.1667, 0.1667, 0.1584], ["Ga", 0.3333, 0.5, 0.1584], ["Ga", 0.5, 0.8333, 0.1584], ["Ga", 0.5, 0.3333, 0.1584], ["Ga", 0.6667, 0.6667, 0.1584], ["Ga", 0.8333, 1.0, 0.1584], ["Ga", 0.6667, 0.1667, 0.1584], ["Ga", 0.8333, 0.5, 0.1584], ["Ga", 0.0, 0.8333, 0.1584], ["Ga", 1.0, 0.3333, 0.1584], ["N", 0.0, 0.5, 0.1714], ["N", 0.1667, 0.8333, 0.1714], ["N", 0.0, 0.0, 0.1714], ["N", 0.1667, 0.3333, 0.1714], ["N", 0.3333, 0.6667, 0.1714], ["N", 0.3333, 0.1667, 0.1714], ["N", 0.5, 0.5, 0.1714], ["N", 0.6667, 0.8333, 0.1714], ["N", 0.5, 0.0, 0.1714], ["N", 0.6667, 0.3333, 0.1714], ["N", 0.8333, 0.6667, 0.1714], ["N", 0.8333, 0.1667, 0.1714], ["Ga", 0.0, 0.5, 0.2112], ["Ga", 0.1667, 0.8333, 0.2112], ["Ga", 0.0, 0.0, 0.2112], ["Ga", 0.1667, 0.3333, 0.2112], ["Ga", 0.3333, 0.6667, 0.2112], ["Ga", 0.3333, 0.1667, 0.2112], ["Ga", 0.5, 0.5, 0.2112], ["Ga", 0.6667, 0.8333, 0.2112], ["Ga", 0.5, 0.0, 0.2112], ["Ga", 0.6667, 0.3333, 0.2112], ["Ga", 0.8333, 0.6667, 0.2112], ["Ga", 0.8333, 0.1667, 0.2112], ["N", 0.1667, 0.6667, 0.2242], ["N", 0.3333, 1.0, 0.2242], ["N", 0.1667, 0.1667, 0.2242], ["N", 0.3333, 0.5, 0.2242], ["N", 0.5, 0.8333, 0.2242], ["N", 0.5, 0.3333, 0.2242], ["N", 0.6667, 0.6667, 0.2242], ["N", 0.8333, 1.0, 0.2242], ["N", 0.6667, 0.1667, 0.2242], ["N", 0.8333, 0.5, 0.2242], ["N", 0.0, 0.8333, 0.2242], ["N", 1.0, 0.3333, 0.2242], ["H", 0.3333, 1.0, 0.245], ["H", 0.1667, 0.1667, 0.245], ["H", 0.3333, 0.5, 0.245], ["H", 0.5, 0.8333, 0.245], ["H", 0.6667, 0.6667, 0.245], ["H", 0.6667, 0.1667, 0.245], ["H", 0.8333, 0.5, 0.245], ["H", 0.0, 0.8333, 0.245], ["H", 1.0, 0.3333, 0.245], ["O", 0.2051, 0.2765, 0.6819], ["O", 0.3746, 0.054, 0.8533], ["O", 0.6152, 0.0686, 0.7577], ["O", 0.8383, 0.2211, 0.6068], ["B", 0.4485, 0.4844, 0.6338], ["B", 0.5965, 0.1596, 0.95], ["B", 0.5479, 0.9708, 0.6285], ["O", 0.0103, 0.0894, 0.76], ["O", 0.9052, 0.376, 0.6966], ["O", 0.4178, 0.4594, 0.9634], ["B", 0.3258, 0.8034, 0.6509], ["B", 0.7215, 0.4669, 0.6984], ["O", 0.6865, 0.2928, 0.8381], ["B", 0.9656, 0.0996, 0.954], ["O", 0.3514, 0.1697, 0.7812], ["O", 0.652, 0.4486, 0.8109], ["Be", 0.6086, 0.7067, 0.6667], ["O", 0.2496, 0.3258, 0.8822], ["B", 0.907, 0.1111, 0.7506], ["B", 0.5969, 0.9315, 0.9498], ["O", 0.714, 0.1484, 0.6902], ["O", 0.2364, 0.65, 0.7989], ["B", 0.8591, 0.9445, 0.6564], ["Be", 0.5361, 0.2457, 0.6769], ["B", 0.5494, 0.0212, 0.9096], ["O", 0.1693, 0.895, 0.6046], ["O", 0.2469, 0.8428, 0.8785], ["B", 0.8806, 0.06, 0.8832], ["O", 0.118, 0.5651, 0.7109], ["O", 0.9875, 0.9501, 0.7214], ["O", 0.5442, 0.8297, 0.7561], ["O", 0.8577, 0.0683, 0.7245], ["O", 0.9748, 0.47, 0.9644], ["O", 0.1645, 0.9112, 0.9648], ["O", 0.1154, 0.4266, 0.6744], ["B", 0.1317, 0.3209, 0.6662], ["O", 0.4646, 0.8381, 0.6428], ["O", 0.9336, 0.9789, 0.9665], ["O", 0.8846, 0.9832, 0.682], ["O", 0.5819, 0.9301, 0.9225], ["O", 0.8581, 0.173, 0.7678], ["Be", 0.3586, 0.1218, 0.7033], ["B", 0.0502, 0.008, 0.7459], ["B", 0.7538, 0.2475, 0.8213], ["B", 0.314, 0.5032, 0.9618], ["O", 0.7613, 0.4742, 0.725], ["O", 0.0922, 0.9457, 0.9205], ["B", 0.1005, 0.107, 0.821], ["O", 0.8518, 0.0494, 0.8566], ["B", 0.569, 0.9485, 0.7426], ["B", 0.41, 0.1878, 0.8594], ["O", 0.332, 0.6505, 0.6064], ["O", 0.4893, 0.9889, 0.8853], ["B", 0.9306, 0.2933, 0.9001], ["O", 0.2076, 0.4483, 0.7372], ["O", 0.4906, 0.1827, 0.648], ["O", 0.1928, 0.8034, 0.926], ["B", 0.7898, 0.2872, 0.6797], ["B", 0.2133, 0.0658, 0.7808], ["B", 0.1515, 0.5885, 0.8173], ["O", 0.7707, 0.5568, 0.77], ["B", 0.313, 0.4563, 0.7532], ["B", 0.7347, 0.7777, 0.6196], ["O", 0.6291, 0.7935, 0.607], ["O", 0.4591, 0.4696, 0.6069], ["O", 0.8263, 0.2909, 0.6513], ["O", 0.7479, 0.8095, 0.6484], ["B", 0.0274, 0.1516, 0.6256], ["O", 0.5801, 0.1447, 0.9228], ["Be", 0.4749, 0.7192, 0.6242], ["B", 0.9337, 0.1635, 0.8385], ["B", 0.3387, 0.2952, 0.8959], ["O", 0.321, 0.6969, 0.7368], ["O", 0.6161, 0.7247, 0.6967], ["O", 0.6417, 0.2783, 0.9637], ["O", 0.1355, 0.0336, 0.8038], ["O", 0.2013, 0.0153, 0.6455], ["B", 0.3977, 0.2994, 0.7707], ["O", 0.2148, 0.6781, 0.6437], ["O", 0.7178, 0.662, 0.7333], ["O", 0.3878, 0.2146, 0.886], ["O", 0.0167, 0.3784, 0.9207], ["O", 0.4929, 0.6176, 0.6449], ["O", 0.1776, 0.3925, 0.9645], ["O", 0.3916, 0.373, 0.6504], ["B", 0.92, 0.5445, 0.9493], ["B", 0.3371, 0.3095, 0.675], ["B", 0.7271, 0.1477, 0.7733], ["O", 0.047, 0.1345, 0.9314], ["B", 0.4297, 0.7032, 0.7515], ["O", 0.3503, 0.6367, 0.9644], ["O", 0.8148, 0.7367, 0.6073], ["B", 0.6739, 0.6537, 0.707], ["O", 0.988, 0.122, 0.8168], ["B", 0.2393, 0.0108, 0.6196], ["O", 0.8623, 0.1534, 0.8996], ["O", 0.1847, 0.1692, 0.8442], ["B", 0.2021, 0.6149, 0.6191], ["O", 0.1577, 0.9966, 0.7565], ["O", 0.5492, 0.9529, 0.7157], ["O", 0.6886, 0.5638, 0.6887], ["O", 0.6974, 0.3601, 0.6811], ["O", 0.3505, 0.1393, 0.6077], ["B", 0.1876, 0.7534, 0.8999], ["O", 0.0635, 0.1604, 0.5984], ["O", 0.301, 0.3322, 0.7614], ["O", 0.9178, 0.5341, 0.9219], ["O", 0.486, 0.9823, 0.606], ["O", 0.9264, 0.3908, 0.8828], ["B", 0.9076, 0.9981, 0.7096], ["O", 0.5363, 0.3904, 0.7679], ["B", 0.3795, 0.3293, 0.9481], ["O", 0.643, 0.8603, 0.9634], ["O", 0.0644, 0.5247, 0.8367], ["O", 0.9363, 0.9839, 0.8944], ["O", 0.2232, 0.0062, 0.6931], ["B", 0.3672, 0.9617, 0.8726], ["O", 0.5635, 0.029, 0.9642], ["B", 0.5896, 0.0777, 0.7025], ["O", 0.8703, 0.2513, 0.8324], ["O", 0.6042, 0.2985, 0.607], ["O", 0.3744, 0.351, 0.9216], ["B", 0.7524, 0.5662, 0.7426], ["O", 0.4993, 0.128, 0.7011], ["O", 0.704, 0.2066, 0.796], ["B", 0.7784, 0.1933, 0.6321], ["O", 0.415, 0.2765, 0.6912], ["O", 0.0796, 0.5318, 0.6072], ["B", 0.6025, 0.3443, 0.8295], ["B", 0.0424, 0.4527, 0.6941], ["O", 0.0577, 0.2823, 0.8553], ["O", 0.9276, 0.0201, 0.6338], ["O", 0.1271, 0.6136, 0.8958], ["B", 0.2144, 0.5713, 0.7286], ["O", 0.4257, 0.5823, 0.7601], ["O", 0.923, 0.1936, 0.9641], ["B", 0.149, 0.8884, 0.9374], ["B", 0.653, 0.4639, 0.7835], ["B", 0.4924, 0.2143, 0.6223], ["O", 0.0896, 0.2674, 0.6406], ["Be", 0.0223, 0.3604, 0.9521], ["B", 0.2399, 0.9696, 0.6686], ["O", 0.4771, 0.2984, 0.842], ["O", 0.3502, 0.2131, 0.9614], ["Be", 0.9858, 0.3876, 0.8515], ["O", 0.675, 0.0543, 0.6382], ["B", 0.0035, 0.5023, 0.9053], ["B", 0.1682, 0.2615, 0.86], ["O", 0.3128, 0.8987, 0.6645], ["O", 0.8772, 0.6241, 0.9628], ["B", 0.0251, 0.0181, 0.9161]]}, "definitions": "The barrier for holes is the channel's valence edge less the insulator's, and that for electrons is the insulator's conduction edge less the channel's. By our own rule, the glass's valence edge passes over one filled level for every 20 anions, which in oxides usually puts it 0.2 to 0.7 eV under the highest, and with nitrogen can put it further. Its conduction edge passes over up to as many empty levels that are spread over fewer than ten atoms.", "run_times": ["r²SCAN and HSE06 on the channel's crystal (4 atoms): 11 s on 16 vCPUs (Intel Xeon).", "melt, quench and vibrations of the glass with PET-MAD, 6 runs (130 atoms): 5,224 to 5,422 s each on 4 vCPUs (AMD EPYC).", "r²SCAN relaxation of the glass in the DFT code, 6 runs (130 atoms): 311 to 1,021 s each on 16 vCPUs (AMD EPYC, Intel Xeon).", "levels of the glass in the DFT code, once with HSE06 and twice with dielectric-dependent PBE0, 6 runs (130 atoms): 217 to 581 s each on 16 vCPUs (AMD EPYC, Intel Xeon).", "melt and quench of the insulator on the channel with PET-MAD, 10 runs (319 atoms): 1,572 to 3,678 s each on 16 vCPUs (AMD EPYC).", "r²SCAN relaxation of the stack in the DFT code, 10 runs (409 atoms): 523 to 881 s each on 16 vCPUs (AMD EPYC, Intel Xeon)."]}